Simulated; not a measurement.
{"formula": "Cs3KOs2O8", "space_group": "P-3m1", "property": "Bader charges", "method": {"name": "r²SCAN, with Bader's analysis of the density", "program": "our DFT code", "known_error": "In our tests on over 100 crystals, our DFT code's and VASP's mean charges of an element differed by 0.01 e in the median, and by about 0.3 e at most, in perchlorates, where our DFT code's match a calculation with all the electrons."}, "notes": ["A Bader charge is not an oxidation state: in a salt it's usually smaller, and in an alloy it also counts how the atoms share the space.", "Our own script averages the atoms' charges, and gives any maximum of the density on a bond between two like atoms of a non-metal or metalloid to those atoms.", "The values leave out spin–orbit coupling.", "The remaining notes are on the crystal's structure and ground state.", "With spin–orbit coupling a gap in r²SCAN is usually too narrow, so it needn't be nearer the real one than the gap without.", "The magnetic orders were compared without spin–orbit coupling, which is strong on Os, and can change which is lowest.", "r²SCAN can choose the wrong magnetic order, or give one to a crystal that really has none."], "caution": "The crystal's structure or ground state is in some doubt; see the notes after the results.", "structure": {"cell": {"a": 6.438, "c": 8.422}, "sites": [["Cs", "1a", 0, 0, 0], ["Cs", "2d", "1/3", "2/3", 0.3438], ["K", "1b", 0, 0, 0.5], ["Os", "2d", "1/3", "2/3", 0.7897], ["O", "2d", "1/3", "2/3", 0.9994], ["O", "6i", 0.185, 0.815, 0.7044]], "relaxed_in": "r²SCAN", "starting_structure": "a calculated one from the Alexandria database"}, "values": {"mean_charges_e": {"Cs": 0.88, "K": 0.88, "Os": 2.29, "O": -1.01}, "mean_basin_volumes_Å3": {"Cs": 35.4, "K": 18.8, "Os": 14.5, "O": 18.5}}, "ground_state": {"method": "r²SCAN", "program": "our DFT code", "energy_above_hull_meV_per_atom": 20, "magnetic_order": "antiferromagnetic"}, "notes_on_the_results": {"notes": ["The remaining notes are on the crystal's structure and ground state.", "Without a U, the gap in r²SCAN of a compound with moments on an open d shell can be several times too narrow."]}, "run_times": {"this_property": ["Our DFT code, r²SCAN single point with Bader charges (28 atoms, 72 k-points, spin-polarised): 50 s on 16 vCPUs (Intel Xeon)."]}}